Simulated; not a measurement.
{"formula": "Pb2YTaO6", "space_group": "C2/m", "property": "band gap", "method": {"name": "HSE06, without phonons or spin–orbit coupling, but for the values that name the coupling", "program": "dft", "known_error": "In our tests on 25 oxides of early transition metals to which it gave 2 to 4 eV, HSE06 missed the measured gap, mostly an edge of absorption, by 0.4 eV on average, and was usually too wide."}, "notes": ["The change that spin–orbit coupling makes to the gap is from HSE06 made self-consistent with it.", "Coordinates of k are in the reciprocal axes of the conventional cell."], "values": {"band_gap_eV": 3.06, "gap_type": "indirect", "valence_top_at": "zone-boundary point k = (0.5, 0.5, −0.5)", "conduction_bottom_at": "zone-boundary point k = (1, 0, 0)", "least_direct_gap_eV": 3.24, "least_direct_gap_at": "zone-boundary point k = (1, 0, 0)", "band_gap_with_spin_orbit_eV": 2.76, "least_direct_gap_with_spin_orbit_eV": 2.94}, "structure": {"cell": {"a": 10.039, "b": 5.859, "c": 5.966, "beta": 124.94}, "sites": [["Pb", "4i", 0.2457, 0, 0.7209], ["Y", "2a", 0, 0, 0], ["Ta", "2d", 0, 0.5, 0.5], ["O", "4i", 0.2683, 0, 0.1875], ["O", "8j", 0.0516, 0.26, 0.3204]], "relaxed_in": "r²SCAN", "starting_structure": "a calculated one from the Open Quantum Materials Database"}, "ground_state": {"method": "r²SCAN", "program": "dft", "energy_above_hull_meV_per_atom": 54, "band_gap_eV": 2.48, "band_gap_with_spin_orbit_eV": 2.18, "magnetic_order": "none"}, "run_times": {"this_property": ["HSE06 single point with band energies, 2 runs (10 atoms, bands at 2 k-points): 9 s (4×4×4 k-mesh) and 9 s (3×3×3 k-mesh) on 16 vCPUs.", "HSE06+SOC single point with band energies (10 atoms, 3×3×3 k-mesh, bands at 2 k-points): 24 s on 16 vCPUs (AMD EPYC).", "Together these used 11 vCPU-minutes."]}}